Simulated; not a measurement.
{"formula": "VFeCoIr", "space_group": "Pmmm", "property": "optical response and colour of a metal", "method": {"name": "r²SCAN", "program": "dft", "known_error": "In our tests on 21 metals, its reflectance near 633 nm missed the measured one by 4 percentage points in the median, but by 19 to 28 in copper, TiN and AuAl₂, and in an earlier test by 38 in VN."}, "notes": ["The spectrum is that of independent particles, without local fields or spin–orbit coupling. The free electrons' damping isn't calculated, but taken as 0.1 eV. The transitions between bands are smeared by 0.1 eV, and their lifetimes, which would smooth peaks and dips, are left out.", "A reflectance is a flat surface's at normal incidence, and the colour is that of its mirror reflection in daylight. They and ε are means over polarisations. The film is free-standing and has that mean ε, and the sunlight is AM1.5G. The sphere is far smaller than the wavelength, and a value for a range is a mean over photon energy.", "These are the figures of the magnetic order that is given, and can change much with that order. The plasma energy and colour can be far off if the moments are false.", "The lowest plasmon is taken as the first energy at which ε₁ rises through zero with an ε₂ under 2, or under 5 if that zero is sharp. The strongest peak of energy loss can lie far higher. Over 8 eV ε₁ often grazes zero, so the plasmon can be many eV wide, and another zero could have counted. Its energy hasn't been tested against measurement.", "The remaining notes are on the crystal's structure and ground state.", "r²SCAN puts the magnetic metals Cr, Fe and Co too low in energy beside many of their compounds, so one that has been made can seem unstable, most of all where that element is among its competing phases.", "r²SCAN can give a metal moments that are too large, or that the real one lacks, and can choose the wrong order."], "structure": {"cell": {"a": 3.622, "b": 3.681, "c": 3.749}, "sites": [["V", "1a", 0, 0, 0], ["Fe", "1g", 0, 0.5, 0.5], ["Co", "1d", 0.5, 0, 0.5], ["Ir", "1f", 0.5, 0.5, 0]], "relaxed_in": "r²SCAN", "starting_structure": "a calculated one from the Alexandria database"}, "values": {"unscreened_plasma_energy_of_free_electrons_eV": 4.89, "least_unscreened_plasma_energy_over_polarisations_eV": 4.35, "polarisation_of_plasmon_and_onset": "along c", "lowest_plasmon_eV": 21.59, "interband_onset_eV": null, "reflectance_percent": {"450 nm": 66, "550 nm": 69, "633 nm": 65, "650 nm": 64}, "permittivity_at_633_nm": {"ε1": 11, "ε2": 51}, "interband_ε2": {"0.5 eV": 38, "0.75 eV": 30, "1 eV": 31, "1.25 eV": 35, "1.5 eV": 37, "2 eV": 52, "3 eV": 24, "5 eV": 7.8}, "colour_CIELAB": {"L*": 86, "a*": -1, "b*": 1, "C*": 1}, "sunlight_absorbed_by_an_opaque_piece_percent": 36, "daylight_through_a_10_nm_film_percent": 8, "width_of_hyperbolic_range_eV": 0.0, "absorption_of_a_small_sphere_in_water_um2_per_um3": {"400 to 700 nm": 7.3, "700 to 1350 nm": 3.0}, "mean_interband_ε2_from_800_to_2500_nm": 33}, "ground_state": {"method": "r²SCAN", "program": "dft", "energy_above_hull_meV_per_atom": 165, "magnetic_order": "ferrimagnetic"}, "notes_on_the_results": {"notes": ["The free electrons' plasma energy is 4.89 eV (4.4 along a, 4.9 along b and 5.4 along c). The plasmon is given for light polarised along c, where the crystal conducts best. That polarisation's ε₁ first rises through zero at 0.96 eV, but with an ε₂ of 30 that is too damped to count as a plasmon. The lowest zero that is sharp, or has little loss, is the plasmon at 21.59 eV.", "Up to 8 eV, the mean ε₂ of the transitions between bands has a local peak of 53 at 2.0 eV. For light polarised along c, the ε₂ of the transitions between bands is already over 1 at 0.3 eV, the lowest energy that is looked at, so no onset is given. A clear window, in which it stays under 1 just above the plasmon, is looked for only where the plasmon lies under 5 eV.", "At 633 nm, depending on the polarisation, it reflects 66% along a, 65% along b and 64% along c, a contrast of 3 points by the unrounded values.", "The absorption of a small sphere of it in water has no strong, clear peak between 0.5 and 5 eV, but rises to 62 μm² per μm³ by 5 eV. The sphere's plasmon needs ε₁ near −3.5 and a small ε₂.", "From 0.67 eV to 0.96 eV, ε₁ is negative for one polarisation and positive for another, and that is the widest of several such stretches. But to count as hyperbolic it has to be larger in size than ε₂ in both, and no such range is 0.05 eV wide. Within that stretch it comes nearest at 0.78 eV, where ε is 14 + 28i along a, −6.6 + 42i along b and −18 + 34i along c."]}, "run_times": {"this_property": ["r²SCAN single point with independent-particle optics (4 atoms, 4,056 k-points, 2,028-point k-mesh for the optics, 70 bands, k·p interpolation between the k-points, spin-polarised): 49 s on 16 vCPUs (AMD EPYC)."]}}